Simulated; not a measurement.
{"formula": "BaCoV2O8", "space_group": "P-3", "property": "band gap and magnetic moments under pressure", "method": {"name": "r²SCAN+U (U = 2.3 eV on Co and 1 eV on V), from cells of slightly less and more volume with the shape and atoms relaxed, at 0 K", "program": "dft", "known_error": "In our tests of r²SCAN on nine mostly stiff crystals without moments, the gap's dE/d ln V was on average 1.0 eV from the measured one and its dE/dP 7 meV per GPa, though a soft crystal's error per GPa can be many times that, and those tests say nothing of a magnet's slopes."}, "notes": ["The remaining notes are on the crystal's structure and ground state.", "In our tests on oxides, the gap in r²SCAN with a U missed measured ones by 0.5 eV on average, and was about as often too wide as too narrow.", "r²SCAN+U can choose the wrong magnetic order, or give one to a crystal that really has none."], "caution": "Some of these results are doubtful; see the notes after them.", "structure": {"cell": {"a": 5.106, "c": 7.211}, "sites": [["Ba", "1a", 0, 0, 0], ["Co", "1b", 0, 0, 0.5], ["V", "2d", "1/3", "2/3", 0.2891], ["O", "2d", "1/3", "2/3", 0.0595], ["O", "6g", 0.0417, 0.31, 0.3477]], "relaxed_in": "r²SCAN+U (U = 2.3 eV on Co and 1 eV on V)", "starting_structure": "a calculated one from the Alexandria database"}, "values": {"gap_slope_with_pressure_meV_per_GPa": -2.2, "gap_slope_with_log_volume_eV": 0.1, "least_direct_gap_slope_with_log_volume_eV": 0.16, "log_moment_slope_with_log_volume": 0.26, "hydrostatic_bulk_modulus_GPa": 45.3}, "ground_state": {"method": "r²SCAN+U", "program": "dft", "energy_above_hull_meV_per_atom": 83, "band_gap_eV": 1.66, "magnetic_order": "ferromagnetic", "kind_of_order_is_decided_in_this_method": false}, "notes_on_the_results": {"notes": ["With 2% less and more volume (steps of 0.02 in ln V), and the shape and atoms relaxed, in the same magnetic order, the pressure changes by +0.94 and −0.87 GPa, which is a bulk modulus of 45.3 GPa. Each 1% of volume changes a by 0.39% and c by 0.22%.", "The r²SCAN+U gap changes by −4 meV when squeezed and by 0 meV when stretched, so dE/d ln V is 0.10 eV and dE/dP is −2.2 meV per GPa. The two sides differ, so that slope is rough.", "The least direct gap changes by −5 meV when squeezed and by +1 meV when stretched, so its dE/d ln V is 0.16 eV and its dE/dP is −3.5 meV per GPa. The two sides differ, so that slope is rough.", "The integral of the spin density's size, which is 0.12 μB per atom, changes by −0.51% when squeezed and by +0.51% when stretched, so d ln m/d ln V is 0.26. The net moment doesn't change.", "A slope of under 1 eV in the volume is within the method's error, so even its sign is unsure.", "The remaining notes are on the crystal's structure and ground state.", "The magnetic order is undecided, since the lowest states are too close to rank with confidence."]}, "run_times": {"this_property": ["r²SCAN+U relaxation in a fixed cell, 5 runs (12 atoms, 288 k-points, spin-polarised): from 7 s (1 step) to 47 s (6 steps) on 16 vCPUs, summing to 1.7 min.", "r²SCAN+U single point with band energies, 3 runs (12 atoms, 288 k-points, bands at 50 k-points, spin-polarised): 11 to 26 s each on 16 vCPUs, summing to 62 s.", "Together these used 44 vCPU-minutes."]}}